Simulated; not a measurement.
{"formula": "Sm2(CN2)3", "space_group": "C2/m", "property": "Seebeck coefficient against doping and temperature", "of": {"carriers": "electrons"}, "method": {"name": "Boltzmann equation at a constant relaxation time, on HSE06's bands without spin–orbit coupling, as our own script fitted them to its levels and r²SCAN's", "program": "Our DFT code and BoltzTraP2 26.3.1", "known_error": "In our only tests with gaps over 1 eV in r²SCAN, on three oxides and TiCoSb, whose gaps reach 2.2 eV, it fell short of all 14 measured coefficients, typically by a third. Those tests were with spin–orbit coupling."}, "notes": ["BoltzTraP2 interpolated the bands from 533 k-points that symmetry leaves distinct, and misses further points near the edges by about 1 meV.", "Each mass is that of one parabolic band with as many electrons and the same conductivity or Seebeck coefficient.", "The values without an axis are for grains of all orientations side by side. In so low a symmetry the axes are the conductivity's principal ones, which are found anew at each doping and temperature.", "While one sign of carrier conducts, the coefficient depends on how the relaxation time changes with energy, and not on its length. The second set of values has scattering in proportion to the density of states, which in doped crystals missed measurements by more, nearly always falling short, and sometimes had the wrong sign.", "The highest power factor is sought among the dopings of 10¹⁷ to 10²¹ per cm³ that give the coefficient the carriers' own sign, and leave the Fermi level within 0.5 eV of the gap.", "Doping only moves the Fermi level in the static crystal's bands, which is crude at 10²¹ per cm³. Phonon drag and polarons are left out, and whether the crystal can be so doped or so heated isn't calculated.", "The remaining notes are on the crystal's structure and ground state.", "Sm is calculated as trivalent, with its 4f electrons held in the core, so their moment and levels are left out. Its PAW file is pslibrary's, regenerated with an added f projector that was set by agreement with VASP.", "Sm's empty 4f level may really lie below the conduction band, and narrow the gap.", "The gap in r²SCAN is usually too narrow, unless a real 4f level lies inside it."], "caution": "Some of these results are doubtful; see the notes after them.", "structure": {"cell": {"a": 14.609, "b": 3.891, "c": 5.284, "beta": 96.07}, "sites": [["Sm", "4i", 0.1345, 0, 0.5722], ["C", "2a", 0, 0, 0], ["C", "4i", 0.3281, 0, 0.9048], ["N", "4i", 0.0114, 0, 0.2327], ["N", "4i", 0.3104, 0, 0.67], ["N", "4i", 0.3426, 0, 0.1345]], "relaxed_in": "r²SCAN", "starting_structure": "a calculated one from the Materials Project"}, "values": {"net_doping_per_cm3": [1e+18, 1e+19, 1e+20, 1e+21], "seebeck_coefficient_microvolt_per_K": {"300 K": [-593, -395, -201, -38], "600 K": [-657, -459, -261, -73], "900 K": [-690, -492, -294, -99]}, "seebeck_coefficient_with_scattering_by_density_of_states_microvolt_per_K": {"300 K": [-563, -367, -186, -40], "600 K": [-650, -452, -257, -73], "900 K": [-687, -488, -291, -94]}, "seebeck_coefficient_by_axis_microvolt_per_K": {"best conducting": {"300 K": [-594, -396, -202, -38], "600 K": [-657, -459, -261, -72], "900 K": [-690, -492, -293, -98]}, "second": {"300 K": [-592, -394, -203, -45], "600 K": [-664, -466, -269, -81], "900 K": [-699, -501, -302, -104]}, "third": {"300 K": [-583, -385, -192, -33], "600 K": [-647, -448, -251, -67], "900 K": [-682, -483, -285, -95]}}, "conductivity_over_relaxation_time_1e18_per_ohm_m_s": {"300 K": [0.035, 0.35, 3.5, 32], "600 K": [0.034, 0.34, 3.4, 32], "900 K": [0.033, 0.33, 3.3, 31]}, "conductivity_over_relaxation_time_by_axis_1e18_per_ohm_m_s": {"best conducting": {"300 K": [0.089, 0.89, 8.8, 82], "600 K": [0.086, 0.86, 8.5, 80], "900 K": [0.083, 0.83, 8.3, 78]}, "second": {"300 K": [0.011, 0.11, 1.1, 11], "600 K": [0.011, 0.11, 1.1, 11], "900 K": [0.011, 0.11, 1.1, 11]}, "third": {"300 K": [0.0061, 0.061, 0.59, 4.6], "600 K": [0.0054, 0.054, 0.53, 4.5], "900 K": [0.005, 0.05, 0.5, 4.4]}}, "fermi_level_above_the_conduction_band_bottom_eV": {"300 K": [-0.12, -0.06, 0.01, 0.19], "600 K": [-0.28, -0.16, -0.03, 0.19], "900 K": [-0.46, -0.28, -0.09, 0.18]}, "conductivity_mass_in_electron_masses": {"300 K": [0.8, 0.8, 0.81, 0.87], "600 K": [0.83, 0.83, 0.83, 0.88], "900 K": [0.85, 0.85, 0.86, 0.9]}, "seebeck_mass_in_electron_masses": {"300 K": [2.2, 2.2, 2.1, 1.3], "600 K": [1.8, 1.8, 1.7, 1.3], "900 K": [1.5, 1.5, 1.5, 1.2]}, "highest_power_factor_over_relaxation_time_1e10_W_per_m_K2_s": {"300 K": 15, "600 K": 28, "900 K": 39}, "doping_at_that_power_factor_per_cm3": {"300 K": 2e+20, "600 K": 3e+20, "900 K": 4e+20}, "seebeck_coefficient_at_that_power_factor_microvolt_per_K": {"300 K": -161, "600 K": -170, "900 K": -175}, "gap_of_these_bands_eV": 3.57}, "ground_state": {"method": "r²SCAN", "program": "our DFT code", "energy_above_hull_meV_per_atom": 0, "magnetic_order_without_4f_moments": "none"}, "notes_on_the_results": {"notes": ["The bands are r²SCAN's, corrected by a fit to HSE06's own levels at 61 k-points. Near the edges the fit misses a point that is left out of it by about 1 meV, on average.", "The bands have a gap of 3.57 eV, against a gap of 2.80 eV in r²SCAN. The 4f electrons of Sm are held in the core. That leaves out their moments, which would scatter the carriers, and their levels, which may lie in the gap and trap them.", "Within 0.3 eV of their bottom, the conduction bands have minima at a point near k = (0.99, 0.39, 0) (2 valleys). Here k is in the reciprocal axes of the conventional cell. Valleys with a barrier of under 15 meV between them count as one.", "These bands leave out spin–orbit coupling, which our DFT code can't give with the PAW files that we made to hold 4f in the core. It would change the coefficient wherever it splits or moves a band's edge. In VASP's r²SCAN, the bands have a gap of 2.79 eV with it, and a gap of 2.80 eV without.", "The remaining notes are on the crystal's structure and ground state.", "Learned potentials relaxed some other structures of this formula and put them higher, and DFT didn't calculate them, so one may still be lower."]}, "run_times": {"this_property": ["Our DFT code, r²SCAN single point with band energies, 3 runs (11 atoms, 72 k-points): from 7 s (bands at 5 k-points) to 13 s (bands at 86 k-points) on 4 vCPUs (AMD EPYC), summing to 30 s.", "Our DFT code, r²SCAN single point with band energies, 2 runs (11 atoms, 72 k-points): 7 s (bands at 260 k-points) and 11 s (bands at 222 k-points) on 16 vCPUs (AMD EPYC).", "Gaussian-process model of a hybrid's correction to the bands, 3 runs: 1 to 2 s each on 4 vCPUs (AMD EPYC), summing to 4 s.", "Our DFT code, HSE06 single point with band energies, 2 runs (11 atoms, 36 k-points, light settings): 1.8 min (bands at 20 k-points) and 2.2 min (bands at 28 k-points) on 16 vCPUs (AMD EPYC).", "BoltzTraP2, band interpolation and Boltzmann transport (11 atoms, 6 bands, 533 irreducible k-points): 7 s on 4 vCPUs (AMD EPYC).", "BoltzTraP2, band interpolation and search for valleys (11 atoms, 6 bands, 533 irreducible k-points): 5 s on 4 vCPUs (AMD EPYC).", "Together these used 71 vCPU-minutes."]}}